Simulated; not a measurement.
{"material": "amorphous SiO₂/largely crystalline HfO₂ with an oxide layer of 75% W and 25% Mo", "family": "dipole layers between amorphous silica and largely crystalline hafnia", "design": {"dopant": "W", "codopant": "Mo", "share": 25}, "added_cations_1e14_per_cm2": {"Mo": 1.81, "W": 5.44}, "method": "Learned potentials made this structure. NEP89 quenched the two films, and PET-MAD relaxed them, and then, with every mass set to 25 u, melted the middle of the stack at 5000 K, held it at 3200 K for 4.5 ps, cooled it to 1400 K in 9 ps and then to 100 K, and relaxed it. r²SCAN at 500 eV (PAW, Γ point, dipole correction) then relaxed it for up to 12 steps, towards 0.12 eV/Å. Atoms tagged 0 stayed where the potentials put them, and those tagged 2 moved as one body. The undoped stacks' and crystalline oxides' values were calculated beforehand in the DFT code, with the same PAW files. A threshold shift is the vacuum step of a blank, which is the same stack with a layer of HfO₂, less this stack's.", "check_against_measurements": "This method missed its check: for six elements, differences between mean shifts were 0.32 V off, where 0.25 was allowed and predicting no change gives 0.44. That supports a large change's direction, and not its size. The other quantities are unchecked. No measured shift was compared for Mo. No measured shift was compared for W.", "limits": "There is no silicon channel, gate metal or fixed charge, and the layer was put at the interface by hand. The potentials have no explicit long-range electrostatics. PET-MAD's energies favour large dipoles more than r²SCAN's do, so it probably exaggerates differences between layers. The slab's free faces can set its gap. The melt's height is fixed by an assumed volume for each oxide, which the added thickness mostly repeats.", "note": "This is one small glass. Its step scatters from glass to glass by 0.6 to 1.2 V, depending on the layer, so only the mean of many is a prediction. A state's shares are as the DFT code divides it among the atoms, and another division would give other shares.", "zero_of_the_shifts": "The blank only adds HfO₂ to HfO₂, which should shift nothing, yet its vacuum step lies 0.26 ± 0.05 V from that of the stack with no layer, for an unknown cause. So the zero of these shifts is unsure by about that much, and those from the blank were mostly more negative than the measured ones. This layer's mean shift is negative from the blank and positive from the stack with no layer, so the calculation doesn't show which way it moves a threshold.", "threshold_shift_of_all_cells_V": {"mean": -0.197, "standard_error": 0.074, "cells": 125, "mean_from_the_stack_with_no_layer": 0.069}, "r2SCAN": {"vacuum_step_hafnia_less_silica_eV": -1.919, "slab_gap_eV": 2.986, "highest_filled_state_shares": {"O": 0.96, "Si": 0.0, "Hf": 0.03, "W": 0.01, "Mo": 0.0}, "lowest_empty_state_shares": {"O": 0.37, "Si": 0.0, "Hf": 0.06, "W": 0.02, "Mo": 0.54}, "threshold_shift_V": 0.496, "largest_force_left_eV_per_angstrom": 0.069, "dopants": {"Mo": {"effective_coordination_number": 3.96, "oxygen_bond_angstrom": 1.787, "share_of_its_oxygens_on_Si": 0.0, "share_of_its_oxygens_on_Hf": 0.56}, "W": {"effective_coordination_number": 4.44, "oxygen_bond_angstrom": 1.83, "share_of_its_oxygens_on_Si": 0.04, "share_of_its_oxygens_on_Hf": 0.74}}, "Si_O_Si_bridges": 47, "oxygens_on_one_Si": 2, "O_O_bonds": 0}, "structure_from_the_learned_potentials": {"cell_angstrom": [10.5, 10.5, 31.0], "elements": "O O Si O O O O O O Si Si O Si Si Si O O O Si O O O Si O O O Si Si O O Si O O O Si O Si O O Si O O O O O Si O Si O Si Si O O Si Si Si O O O O O Si O O O O Si Si O O O O Hf Hf O Hf O O Hf O Hf O O Hf Hf O Hf O Hf O O O O O O Hf O O O O O Hf O Hf O O Hf Hf O O Hf O O O O O O O O O Hf O O O O Hf O O Hf Hf Hf O O Hf O Hf Hf O O O O O Hf O O W O O O Mo O W O O O W O O W O W O W O O O O O O O O O O Mo O O", "tags": "10000100011111010100010000011110100100011101110110011100100100010010101011121212111122212122221111112211112121212221212212112212111122222222112211111111111111111111111111111111", "positions_angstrom": [[5.417, 4.232, 10.292], [2.27, 1.735, 8.494], [4.449, 5.534, 6.296], [8.019, 7.15, 5.304], [8.524, 3.012, 6.528], [10.085, 5.448, 10.436], [5.318, 6.712, 5.556], [0.569, 9.319, 8.744], [6.514, 10.289, 7.794], [2.992, 0.8, 9.585], [2.116, 8.141, 11.879], [5.786, 8.476, 9.764], [0.481, 2.983, 12.927], [2.23, 0.563, 12.387], [6.81, 8.898, 8.612], [8.284, 0.737, 16.028], [5.598, 1.404, 5.931], [8.324, 9.056, 9.238], [6.651, 0.181, 6.196], [6.735, 7.722, 7.502], [9.37, 0.597, 7.947], [3.782, 0.991, 12.653], [8.494, 4.187, 7.641], [1.124, 5.967, 8.419], [9.398, 8.479, 6.995], [2.342, 7.92, 7.273], [1.857, 1.486, 6.906], [9.534, 3.914, 10.313], [4.464, 1.167, 10.139], [2.025, 6.917, 12.952], [6.51, 3.68, 11.393], [7.057, 4.287, 8.341], [3.99, 5.286, 12.907], [2.818, 5.676, 6.202], [5.484, 4.293, 8.686], [9.852, 2.732, 14.114], [4.62, 2.615, 6.429], [8.17, 0.663, 5.759], [8.886, 5.684, 7.225], [5.225, 8.515, 11.276], [1.769, 9.524, 12.642], [5.757, 7.238, 12.112], [1.88, 10.378, 6.674], [3.615, 8.365, 11.287], [10.404, 3.045, 11.396], [1.028, 6.104, 10.049], [4.791, 5.529, 7.892], [2.424, 5.395, 12.506], [5.702, 9.977, 11.835], [1.972, 9.331, 7.908], [1.638, 6.504, 6.953], [8.009, 3.714, 10.804], [1.327, 1.618, 13.19], [5.498, 5.922, 13.043], [9.27, 1.555, 6.624], [6.573, 7.714, 5.882], [1.17, 7.628, 10.635], [0.367, 1.914, 6.347], [4.869, 4.063, 5.697], [6.105, 2.174, 11.871], [4.868, 2.918, 8.03], [9.285, 6.987, 6.342], [3.149, 9.836, 8.9], [6.479, 4.714, 12.617], [9.59, 3.572, 8.669], [6.321, 9.27, 5.409], [5.056, 0.963, 11.647], [9.541, 9.507, 8.251], [1.957, 0.802, 10.812], [3.066, 2.214, 6.109], [2.198, 5.288, 10.873], [0.346, 6.641, 5.951], [4.971, 4.326, 21.586], [8.26, 4.335, 21.564], [8.524, 0.382, 20.517], [3.129, 0.742, 24.159], [10.066, 3.255, 21.852], [8.379, 9.834, 23.68], [4.775, 9.614, 21.524], [6.628, 7.429, 25.693], [0.922, 10.011, 18.058], [1.126, 8.444, 16.54], [6.619, 5.711, 22.055], [6.728, 1.543, 20.3], [10.128, 5.99, 24.17], [3.125, 4.616, 25.644], [8.382, 3.325, 25.267], [5.114, 5.057, 17.035], [4.88, 8.577, 25.264], [6.53, 0.374, 22.016], [1.38, 7.106, 23.878], [4.877, 1.861, 23.873], [4.879, 7.108, 23.875], [3.127, 9.866, 25.627], [6.714, 6.548, 18.096], [8.268, 9.272, 21.713], [2.773, 0.597, 17.82], [3.189, 0.068, 15.056], [5.091, 1.494, 16.375], [10.47, 0.698, 21.956], [10.127, 7.428, 25.693], [3.129, 5.989, 24.17], [3.108, 0.439, 22.023], [1.446, 4.26, 21.602], [6.461, 8.379, 21.829], [3.325, 3.161, 21.342], [6.628, 5.992, 24.167], [3.068, 1.614, 19.94], [10.133, 2.176, 25.687], [7.048, 0.907, 18.325], [8.379, 8.58, 25.265], [9.821, 6.276, 18.807], [8.384, 4.584, 23.687], [1.383, 1.86, 23.868], [1.374, 9.832, 23.68], [4.857, 0.637, 20.088], [6.631, 9.872, 25.636], [1.37, 5.937, 20.428], [4.884, 9.833, 23.681], [10.134, 4.618, 25.644], [1.37, 9.556, 21.619], [3.129, 2.172, 25.693], [1.784, 0.066, 19.916], [4.819, 8.187, 19.968], [4.874, 4.582, 23.688], [4.878, 3.325, 25.268], [7.509, 5.111, 19.82], [6.629, 4.619, 25.638], [3.274, 6.868, 20.179], [6.525, 7.046, 20.184], [5.767, 6.981, 16.352], [2.958, 8.333, 21.609], [8.377, 7.109, 23.876], [10.131, 0.741, 24.16], [6.629, 2.178, 25.689], [1.379, 8.576, 25.265], [6.629, 0.743, 24.162], [3.131, 7.426, 25.696], [10.128, 9.87, 25.635], [8.38, 1.86, 23.874], [9.959, 5.716, 21.895], [3.232, 5.619, 22.021], [1.382, 3.324, 25.266], [1.379, 4.58, 23.685], [0.575, 0.669, 16.227], [2.412, 7.301, 16.964], [3.146, 3.138, 18.469], [2.754, 5.813, 18.28], [10.167, 8.532, 22.051], [10.22, 6.974, 20.278], [0.432, 8.556, 19.722], [2.288, 4.178, 17.248], [2.545, 8.164, 18.606], [6.719, 8.824, 16.48], [7.554, 3.79, 17.303], [6.4, 4.536, 18.284], [5.689, 3.204, 19.394], [7.206, 8.925, 19.142], [9.992, 1.768, 20.472], [2.038, 5.744, 16.014], [7.658, 9.848, 17.676], [8.464, 7.445, 20.689], [9.737, 1.048, 15.067], [3.962, 7.824, 16.234], [1.204, 2.666, 20.261], [9.68, 10.318, 13.9], [1.444, 4.279, 13.175], [5.92, 6.351, 14.535], [0.664, 3.884, 17.608], [6.61, 3.074, 21.79], [10.339, 1.15, 18.819], [2.668, 3.001, 15.819], [8.502, 2.794, 20.056], [3.426, 1.277, 16.211], [4.905, 5.638, 20.022], [9.409, 9.48, 17.699]]}, "structure_after_r2SCAN": {"cell_angstrom": [10.5, 10.5, 31.0], "elements": "O O Si O O O O O O Si Si O Si Si Si O O O Si O O O Si O O O Si Si O O Si O O O Si O Si O O Si O O O O O Si O Si O Si Si O O Si Si Si O O O O O Si O O O O Si Si O O O O Hf Hf O Hf O O Hf O Hf O O Hf Hf O Hf O Hf O O O O O O Hf O O O O O Hf O Hf O O Hf Hf O O Hf O O O O O O O O O Hf O O O O Hf O O Hf Hf Hf O O Hf O Hf Hf O O O O O Hf O O W O O O Mo O W O O O W O O W O W O W O O O O O O O O O O Mo O O", "tags": "10000100011111010100010000011110100100011101110110011100100100010010101011121212111122212122221111112211112121212221212212112212111122222222112211111111111111111111111111111111", "positions_angstrom": [[5.419, 4.22, 10.295], [2.27, 1.735, 8.494], [4.449, 5.534, 6.296], [8.019, 7.15, 5.304], [8.524, 3.012, 6.528], [10.056, 5.451, 10.434], [5.318, 6.712, 5.556], [0.569, 9.319, 8.744], [6.514, 10.289, 7.794], [2.978, 0.794, 9.591], [2.083, 8.146, 11.866], [5.761, 8.507, 9.749], [0.432, 2.994, 12.845], [2.177, 0.55, 12.394], [6.81, 8.898, 8.612], [7.859, 1.01, 15.824], [5.598, 1.404, 5.931], [8.322, 9.053, 9.235], [6.651, 0.181, 6.196], [6.735, 7.722, 7.502], [9.37, 0.597, 7.947], [3.734, 0.963, 12.672], [8.494, 4.187, 7.641], [1.124, 5.967, 8.419], [9.398, 8.479, 6.995], [2.342, 7.92, 7.273], [1.857, 1.486, 6.906], [9.51, 3.914, 10.296], [4.438, 1.171, 10.169], [2.022, 6.907, 12.923], [6.494, 3.673, 11.415], [7.057, 4.287, 8.341], [3.954, 5.236, 12.869], [2.818, 5.676, 6.202], [5.484, 4.293, 8.686], [9.701, 2.831, 13.942], [4.62, 2.615, 6.429], [8.17, 0.663, 5.759], [8.886, 5.684, 7.225], [5.187, 8.522, 11.253], [1.712, 9.511, 12.657], [5.7, 7.203, 12.031], [1.88, 10.378, 6.674], [3.574, 8.405, 11.278], [10.42, 3.016, 11.302], [1.0, 6.104, 10.038], [4.791, 5.529, 7.892], [2.397, 5.385, 12.46], [5.671, 9.967, 11.857], [1.972, 9.331, 7.908], [1.638, 6.504, 6.953], [7.998, 3.692, 10.83], [1.245, 1.628, 13.148], [5.438, 5.925, 13.008], [9.27, 1.555, 6.624], [6.573, 7.714, 5.882], [1.134, 7.624, 10.631], [0.367, 1.914, 6.347], [4.869, 4.063, 5.697], [6.069, 2.173, 11.914], [4.868, 2.918, 8.03], [9.285, 6.987, 6.342], [3.149, 9.836, 8.9], [6.455, 4.724, 12.639], [9.59, 3.572, 8.669], [6.321, 9.27, 5.409], [5.021, 0.956, 11.675], [9.541, 9.507, 8.251], [1.934, 0.765, 10.811], [3.066, 2.214, 6.109], [2.182, 5.286, 10.833], [0.346, 6.641, 5.951], [4.369, 4.736, 21.445], [7.644, 4.708, 21.419], [7.918, 0.768, 20.381], [2.513, 1.137, 24.021], [9.468, 3.668, 21.683], [7.763, 10.229, 23.542], [4.169, 9.993, 21.394], [6.012, 7.824, 25.555], [0.419, 10.28, 17.965], [0.572, 8.769, 16.338], [6.007, 6.108, 21.913], [6.123, 1.914, 20.127], [9.513, 6.385, 24.032], [2.509, 5.011, 25.506], [7.766, 3.72, 25.128], [4.505, 5.45, 16.89], [4.264, 8.972, 25.126], [5.931, 0.763, 21.873], [0.764, 7.501, 23.74], [4.262, 2.256, 23.735], [4.263, 7.503, 23.737], [2.511, 10.261, 25.489], [6.1, 6.932, 17.962], [7.651, 9.661, 21.578], [2.24, 1.009, 17.778], [2.77, 0.376, 15.068], [4.524, 2.0, 16.336], [9.866, 1.091, 21.815], [9.511, 7.823, 25.555], [2.513, 6.384, 24.032], [2.499, 0.825, 21.889], [0.9, 4.588, 21.479], [5.852, 8.767, 21.697], [2.748, 3.538, 21.229], [6.012, 6.387, 24.029], [2.472, 1.971, 19.814], [9.517, 2.571, 25.548], [6.524, 1.288, 18.138], [7.763, 8.975, 25.127], [9.196, 6.562, 18.724], [7.768, 4.979, 23.549], [0.767, 2.255, 23.73], [0.758, 10.227, 23.542], [4.271, 1.002, 19.955], [6.015, 10.267, 25.498], [0.763, 6.227, 20.316], [4.268, 10.228, 23.543], [9.518, 5.013, 25.506], [0.762, 9.909, 21.493], [2.513, 2.567, 25.555], [1.213, 0.395, 19.804], [4.197, 8.569, 19.856], [4.259, 4.977, 23.549], [4.262, 3.72, 25.13], [6.855, 5.486, 19.694], [6.014, 5.014, 25.5], [2.638, 7.261, 20.014], [5.91, 7.442, 20.033], [5.286, 7.326, 16.165], [2.346, 8.7, 21.483], [7.762, 7.504, 23.738], [9.515, 1.136, 24.022], [6.013, 2.574, 25.551], [0.763, 8.971, 25.126], [6.013, 1.138, 24.023], [2.516, 7.821, 25.558], [9.512, 10.265, 25.497], [7.764, 2.255, 23.735], [9.288, 6.151, 21.779], [2.642, 6.008, 21.886], [0.766, 3.72, 25.128], [0.763, 4.976, 23.547], [0.156, 0.926, 16.174], [1.886, 7.659, 16.739], [2.513, 3.581, 18.395], [2.098, 6.245, 18.122], [9.539, 8.926, 21.907], [9.602, 7.294, 20.176], [-0.034, 8.809, 19.622], [1.645, 4.551, 17.136], [2.052, 8.614, 18.346], [6.211, 9.182, 16.316], [6.952, 4.182, 17.182], [5.771, 4.908, 18.144], [5.072, 3.562, 19.235], [6.561, 9.325, 18.984], [9.39, 2.139, 20.319], [1.479, 6.074, 15.854], [7.125, 10.207, 17.536], [7.854, 7.886, 20.475], [9.378, 1.217, 14.936], [3.453, 8.098, 15.958], [0.63, 2.99, 20.166], [9.419, 10.416, 13.848], [1.398, 4.279, 13.114], [5.739, 6.478, 14.493], [0.022, 4.26, 17.503], [6.002, 3.46, 21.628], [9.786, 1.474, 18.712], [2.027, 3.331, 15.749], [7.91, 3.174, 19.896], [2.884, 1.66, 16.162], [4.262, 6.027, 19.859], [8.874, 9.803, 17.643]]}, "run_times": ["melt and quench of 2 cells with the learned potential PET-MAD, 64 runs (176 atoms): 2,081 to 5,469 s each on 4 vCPUs (AMD EPYC, Intel Xeon).", "r²SCAN relaxation, 127 runs (176 atoms): 154 to 815 s each on 16 vCPUs (AMD EPYC, Intel Xeon).", "HSE06 single point, 4 runs (176 atoms): 682 to 804 s each on 16 vCPUs (AMD EPYC, Intel Xeon)."]}